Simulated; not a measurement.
{"formula": "Ti2TaNb", "space_group": "Cmcm", "property": "optical response and colour of a metal", "method": {"name": "r²SCAN", "program": "dft", "known_error": "In our tests on 21 metals, its reflectance near 633 nm missed the measured one by 4 percentage points in the median, but by 19 to 28 in copper, TiN and AuAl₂, and in an earlier test by 38 in VN."}, "notes": ["The spectrum is that of independent particles, without local fields or spin–orbit coupling. The free electrons' damping isn't calculated, but taken as 0.1 eV. The transitions between bands are smeared by 0.1 eV, and their lifetimes, which would smooth peaks and dips, are left out.", "A reflectance is a flat surface's at normal incidence, and the colour is that of its mirror reflection in daylight. They and ε are means over polarisations. The film is free-standing and has that mean ε, and the sunlight is AM1.5G. The sphere is far smaller than the wavelength, and a value for a range is a mean over photon energy. The dip is the lowest clear local minimum from 390 to 750 nm, and its place is only rough.", "These are the figures of the magnetic order that is given, and can change much with that order. The plasma energy and colour can be far off if the moments are false.", "The lowest plasmon is taken as the first energy at which ε₁ rises through zero with an ε₂ under 2, or under 5 if that zero is sharp. The strongest peak of energy loss can lie far higher. Over 8 eV ε₁ often grazes zero, so the plasmon can be many eV wide, and another zero could have counted. Its energy hasn't been tested against measurement.", "The remaining notes are on the crystal's structure and ground state.", "r²SCAN can give a metal moments that are too large, or that the real one lacks, and can choose the wrong order."], "caution": "The crystal's structure or ground state is in some doubt; see the notes after the results.", "structure": {"cell": {"a": 9.525, "b": 8.85, "c": 3.361}, "sites": [["Ti", "8g", 0.2518, 0.1249, 0.25], ["Ta", "4c", 0, 0.3722, 0.25], ["Nb", "4c", 0, 0.8785, 0.25]], "relaxed_in": "r²SCAN", "starting_structure": "a calculated one from the Alexandria database"}, "values": {"unscreened_plasma_energy_of_free_electrons_eV": 5.83, "least_unscreened_plasma_energy_over_polarisations_eV": 5.43, "polarisation_of_plasmon_and_onset": "none, as they are those of the mean ε", "lowest_plasmon_eV": 9.76, "interband_onset_eV": null, "reflectance_percent": {"450 nm": 47, "550 nm": 48, "633 nm": 55, "650 nm": 57}, "permittivity_at_633_nm": {"ε1": -3.7, "ε2": 14}, "dip_in_reflectance": {"wavelength_nm": 450, "reflectance_percent": 47}, "interband_ε2": {"0.5 eV": 72, "0.75 eV": 44, "1 eV": 32, "1.25 eV": 25, "1.5 eV": 20, "2 eV": 14, "3 eV": 16, "5 eV": 13}, "plasmonic_quality_−ε1/ε2_at_633_nm": 0.26, "colour_CIELAB": {"L*": 76, "a*": 4, "b*": 2, "C*": 4}, "sunlight_absorbed_by_an_opaque_piece_percent": 36, "daylight_through_a_10_nm_film_percent": 30, "width_of_hyperbolic_range_eV": 0.0, "absorption_of_a_small_sphere_in_water_um2_per_um3": {"400 to 700 nm": 16, "700 to 1350 nm": 4.7}, "mean_interband_ε2_from_800_to_2500_nm": 35}, "ground_state": {"method": "r²SCAN", "program": "dft", "energy_above_hull_meV_per_atom": 60, "magnetic_order": "ferromagnetic"}, "notes_on_the_results": {"notes": ["The free electrons' plasma energy is 5.83 eV (5.4 along a, 6.0 along b and 6.0 along c). The mean ε₁ first rises through zero at 2.22 eV, but with an ε₂ of 14 that is too damped to count as a plasmon. The lowest zero that is sharp, or has little loss, is the plasmon at 9.76 eV.", "Up to 8 eV, the mean ε₂ of the transitions between bands has a local peak of 17 at 3.8 eV. It is already over 1 at 0.3 eV, the lowest energy that is looked at, so no onset is given. A clear window, in which it stays under 1 just above the plasmon, is looked for only where the plasmon lies under 5 eV.", "At 633 nm, depending on the polarisation, it reflects 57% along a, 56% along b and 51% along c, a contrast of 5 points by the unrounded values.", "The absorption of a small sphere of it in water has no strong, clear peak between 0.5 and 5 eV, but rises to 39 μm² per μm³ by 5 eV. The sphere's plasmon needs ε₁ near −3.5 and a small ε₂.", "From 3.35 eV to 3.92 eV, ε₁ is negative for one polarisation and positive for another, and that is the widest of several such stretches. But to count as hyperbolic it has to be larger in size than ε₂ in both, and no such range is 0.05 eV wide. Within that stretch it comes nearest at 3.82 eV, where ε is −0.77 + 16i along a, −0.62 + 16i along b and 0.99 + 19i along c.", "The remaining notes are on the crystal's structure and ground state.", "Another structure of this formula, one from OQMD in space group F-43m, lies 17 meV per atom below the crystal."]}, "run_times": {"this_property": ["r²SCAN single point with independent-particle optics (8 atoms, 640 k-points, 160-point k-mesh for the optics, 139 bands, k·p interpolation between the k-points, spin-polarised): 53 s on 16 vCPUs (AMD EPYC)."]}}